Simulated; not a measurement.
{"formula": "Sr5As2OSe", "space_group": "Cmc2_1", "property": "phonon spectrum", "method": {"name": "harmonic phonons by finite displacements in r²SCAN+rVV10", "program": "The DFT code for the forces and phonopy 4.13 for the dynamical matrices, with our own scripts for the force constants, their interpolation and the sums", "known_error": "In our tests of r²SCAN on insulators without moments, the highest optical frequency at Γ, without any longitudinal shift, was typically 1.3% from the measured one (91 crystals) and the entropy at 298 K 1.2% (62), with nine in ten within about 6 and 4%, but one soft polar mode was 30% too low. Those tests had phonopy's usual interpolation, and not this one, which hasn't been tested against measurement. It's least sure for the softest sound waves, which it can make too stiff or too soft, and so for the displacements, above all in layers, chains or molecules."}, "notes": ["The force constants are from frozen waves at 6 distinct wavevectors, on a superlattice that is at least 8 Å across.", "The LO–TO splitting is from Born charges and ε∞ found by perturbation theory with r²SCAN.", "The optical frequencies at Γ are without the shift of the longitudinal modes.", "On a superlattice under 10 Å across the displacements may be off by 5% or more, since it has few of the long waves on which they rest.", "The sums over the modes are given whether or not the crystal survives to each temperature, and leave out anharmonicity and thermal expansion.", "An instability between the calculated wavevectors could be missed, as could a weak one to a uniform strain.", "The Debye temperature is that of a Debye spectrum with the same mean frequency, and can lie far from the usual one, which rests on the sound waves.", "Wavevectors q are in the reciprocal axes of the conventional cell. After ≡ comes the shortest equivalent one.", "The remaining notes are on the crystal's structure and ground state.", "The gap in r²SCAN+rVV10 is typically 20 to 30% too narrow, by our tests."], "structure": {"cell": {"a": 4.488, "b": 17.719, "c": 12.851}, "sites": [["Sr", "4a", 0, 0.0185, 0], ["Sr", "4a", 0, 0.1431, 0.2419], ["Sr", "4a", 0, 0.1611, 0.6039], ["Sr", "4a", 0, 0.2162, 0.9247], ["Sr", "4a", 0, 0.4839, 0.2305], ["As", "4a", 0, 0.3572, 0.568], ["As", "4a", 0, 0.3953, 0.9257], ["O", "4a", 0, 0.0269, 0.6698], ["Se", "4a", 0, 0.3125, 0.2622]], "relaxed_in": "r²SCAN+rVV10", "starting_structure": "a calculated one from the Alexandria database"}, "values": {"has_imaginary_modes": false, "highest_frequency_cm-1": 446, "optical_frequencies_at_gamma_cm-1": [25, 52, 54, 58, 69, 69, 71, 73, 78, 81, 85, 87, 92, 93, 100, 101, 103, 107, 108, 109, 113, 116, 118, 124, 125, 127, 133, 133, 134, 136, 137, 139, 140, 142, 144, 148, 153, 153, 157, 158, 166, 168, 174, 176, 181, 255, 267, 376, 377, 377, 404], "highest_longitudinal_frequency_at_gamma_cm-1": 405, "frequencies_at_zone_boundary_cm-1": {"q = (0, 0, 1/2)": [22, 22, 35, 35, 44, 44, 53, 53, 71, 71, 79, 79, 84, 84, 87, 87, 98, 98, 100, 100, 110, 110, 112, 112, 119, 119, 128, 128, 128, 128, 135, 135, 138, 138, 142, 142, 149, 149, 151, 151, 158, 158, 166, 166, 170, 170, 183, 183, 262, 262, 377, 377, 399, 399], "q = (1, 0, 0) ≡ (0, 1, 0)": [28, 33, 42, 49, 52, 56, 58, 63, 65, 72, 73, 77, 80, 86, 87, 88, 92, 93, 104, 105, 108, 109, 111, 111, 112, 115, 122, 126, 127, 130, 132, 133, 139, 139, 140, 142, 144, 148, 151, 154, 154, 159, 163, 169, 172, 175, 184, 193, 264, 297, 377, 377, 377, 400], "q = (1, 0, 1/2) ≡ (0, 1, 1/2)": [38, 38, 47, 47, 52, 52, 58, 58, 64, 64, 79, 79, 85, 85, 86, 86, 95, 95, 101, 101, 103, 103, 109, 109, 118, 118, 126, 126, 128, 128, 130, 130, 141, 141, 142, 142, 150, 150, 151, 151, 155, 155, 167, 167, 173, 173, 186, 186, 278, 278, 377, 377, 391, 391], "q = (1/2, 1/2, 0)": [39, 55, 58, 68, 71, 73, 76, 83, 84, 88, 89, 90, 92, 95, 98, 98, 100, 103, 104, 105, 107, 115, 116, 117, 118, 119, 126, 128, 130, 133, 136, 136, 137, 138, 141, 146, 148, 151, 151, 153, 154, 159, 164, 168, 170, 175, 207, 213, 239, 240, 353, 364, 439, 446], "q = (1/2, 1/2, 1/2)": [52, 52, 62, 62, 72, 72, 79, 79, 84, 84, 90, 90, 93, 93, 98, 98, 103, 103, 107, 107, 112, 112, 114, 114, 120, 120, 125, 125, 128, 128, 135, 135, 142, 142, 144, 144, 149, 149, 152, 152, 158, 158, 165, 165, 171, 171, 210, 210, 239, 239, 359, 359, 442, 442]}, "dispersion_cm-1": {"(ζ, 0, 0)": {"ζ = 0": [0, 0, 0, 25, 52, 54, 58, 69, 69, 71, 73, 78, 81, 85, 87, 92, 93, 100, 101, 104, 107, 109, 113, 114, 116, 118, 124, 125, 127, 133, 133, 134, 137, 137, 139, 141, 142, 144, 153, 153, 157, 158, 166, 168, 174, 176, 181, 191, 255, 267, 376, 377, 402, 404], "ζ = 1/2*": [38, 52, 64, 68, 71, 73, 76, 80, 81, 87, 89, 93, 94, 96, 96, 99, 99, 103, 105, 106, 108, 112, 116, 117, 117, 118, 124, 127, 130, 133, 134, 136, 139, 141, 144, 148, 149, 150, 150, 153, 155, 159, 166, 167, 169, 174, 207, 213, 239, 240, 353, 364, 439, 446], "ζ = 1": [28, 33, 42, 49, 52, 56, 58, 63, 65, 72, 73, 77, 80, 86, 87, 88, 92, 93, 104, 105, 108, 109, 111, 111, 112, 115, 122, 126, 127, 130, 132, 133, 139, 139, 140, 142, 144, 148, 151, 154, 154, 159, 163, 169, 172, 175, 184, 193, 264, 297, 377, 377, 377, 400]}, "(0, ζ, 0)": {"ζ = 0": [0, 0, 0, 25, 52, 55, 58, 69, 71, 71, 73, 78, 81, 85, 89, 92, 93, 100, 101, 103, 107, 108, 109, 113, 117, 124, 124, 125, 127, 133, 133, 136, 137, 137, 140, 142, 144, 148, 150, 153, 153, 158, 165, 166, 174, 176, 176, 195, 255, 300, 376, 377, 377, 405], "ζ = 1/2*": [18, 24, 29, 37, 51, 57, 61, 62, 64, 73, 75, 79, 80, 83, 89, 90, 92, 101, 103, 104, 107, 108, 110, 112, 114, 119, 124, 126, 127, 132, 133, 133, 135, 140, 142, 143, 146, 148, 149, 153, 154, 155, 166, 169, 172, 175, 181, 194, 259, 298, 376, 377, 377, 402], "ζ = 1": [28, 33, 42, 49, 52, 56, 58, 63, 65, 72, 73, 77, 80, 86, 87, 88, 92, 93, 104, 105, 108, 109, 111, 111, 112, 115, 122, 126, 127, 130, 132, 133, 139, 139, 140, 142, 144, 148, 151, 154, 154, 159, 163, 169, 172, 175, 184, 193, 264, 297, 377, 377, 377, 400]}, "(0, 0, ζ)": {"ζ = 0": [0, 0, 0, 29, 52, 54, 58, 69, 69, 72, 73, 78, 81, 85, 87, 92, 93, 100, 101, 103, 107, 108, 113, 113, 116, 118, 125, 127, 131, 133, 134, 136, 137, 139, 140, 142, 143, 148, 153, 153, 157, 158, 163, 168, 171, 174, 181, 183, 258, 267, 377, 377, 394, 404], "ζ = 1/4*": [12, 18, 21, 30, 50, 51, 54, 62, 69, 73, 75, 79, 82, 84, 87, 91, 94, 98, 99, 104, 108, 111, 112, 113, 116, 120, 124, 126, 130, 131, 134, 137, 138, 141, 141, 142, 142, 149, 152, 152, 157, 159, 162, 168, 171, 172, 182, 183, 259, 265, 377, 377, 396, 403], "ζ = 1/2": [22, 22, 35, 35, 44, 44, 53, 53, 71, 71, 79, 79, 84, 84, 87, 87, 98, 98, 100, 100, 110, 110, 112, 112, 119, 119, 128, 128, 128, 128, 135, 135, 138, 138, 142, 142, 149, 149, 151, 151, 158, 158, 166, 166, 170, 170, 183, 183, 262, 262, 377, 377, 399, 399]}}, "density_of_states": {"bin_width_cm-1": 25, "percent_of_modes": [0, 4, 10, 17, 19, 19, 14, 3, 1, 2, 2, 0, 0, 0, 2, 3, 1, 2]}, "mean_frequency_cm-1": 141, "mean_frequency_by_element_cm-1": {"Sr": 117, "As": 119, "O": 324, "Se": 126}, "debye_temperature_of_the_mean_frequency_K": 271, "widest_gap_cm-1": 53, "branch_groups": [{"branches": 48, "range_cm-1": [0, 213], "kinetic_energy_percent": {"Sr": 61, "As": 25, "Se": 12}}, {"branches": 2, "range_cm-1": [239, 300], "kinetic_energy_percent": {"O": 83, "Sr": 13}}, {"branches": 4, "range_cm-1": [353, 446], "kinetic_energy_percent": {"O": 92}}], "zero_point_energy_meV_per_atom": 26.3, "vibrational_free_energy_meV_per_atom": {"50 K": 25, "100 K": 20, "200 K": -4, "298 K": -39, "600 K": -189, "1000 K": -449}, "vibrational_entropy_J_per_K_mol_atoms": {"50 K": 5.3, "100 K": 15.2, "200 K": 29.5, "298 K": 38.7, "600 K": 55.7, "1000 K": 68.4}, "isochoric_heat_capacity_J_per_K_mol_atoms": {"50 K": 10.1, "100 K": 18.0, "200 K": 22.5, "298 K": 23.7, "600 K": 24.6, "1000 K": 24.8}, "isochoric_specific_heat_at_298_K_J_per_g_K": 0.313, "mean_on_site_force_constant_N_per_m": {"Sr": 84, "As": 68, "O": 109, "Se": 83}, "rms_displacement_along_one_axis_at_298_K_Å": {"Sr": 0.11, "As": 0.105, "O": 0.117, "Se": 0.109}, "rms_displacement_along_one_axis_at_0_K_Å": {"Sr": 0.045, "As": 0.046, "O": 0.065, "Se": 0.045}, "rms_displacement_by_axis_at_298_K_Å": {"Sr": {"a": 0.101, "b": 0.111, "c": 0.116}, "As": {"a": 0.094, "b": 0.109, "c": 0.109}, "O": {"a": 0.092, "b": 0.134, "c": 0.12}, "Se": {"a": 0.098, "b": 0.114, "c": 0.114}}}, "ground_state": {"method": "r²SCAN+rVV10", "program": "dft", "energy_above_hull_meV_per_atom": 86, "magnetic_order": "none"}, "notes_on_the_results": {"notes": ["For the interpolation, each force constant, apart from the dipoles' part, which is summed by Ewald's method, is shared among its pair's periodic images, with weights that fall as the seventh power of their distance, and the shares are then adjusted to meet Born and Huang's conditions of rotational invariance and zero stress. That leaves the modes at the superlattice's own wavevectors as they were calculated.", "The zone's boundary is listed only where a wave doubles the cell. The softest mode there has 65% of its kinetic energy on Sr, 19% on As and 14% on Se, and moves the atoms mostly along b.", "The dispersion's lines are in the reciprocal axes of the conventional cell, and run from Γ up to the wave that doubles the primitive cell. A point with * is interpolated, which is least sure for the lowest branches, and can make a real mode imaginary, or an imaginary one real. At ζ = 0 the longitudinal modes have their shift for that direction. On a superlattice under 10 Å across, a low mode with * can be off by half or more, as one was in our test of HfVGe."]}, "run_times": {"this_property": ["r²SCAN+rVV10 single point, 145 runs: from 13 s (18 atoms, 64 k-points) to 97 s (36 atoms, 32 k-points) on 16 vCPUs, summing to 1.8 h.", "r²SCAN DFPT permittivity and Born charges with their ground state (18 atoms, 81 k-points, further k-points of its own for the field's response): 98 s on 16 vCPUs (AMD EPYC).", "phonopy, phonon spectrum and thermal properties from given force constants (18 atoms): 4 s on 4 vCPUs (AMD EPYC).", "phonopy, phonon spectrum and thermal properties from given force constants (18 atoms): 27 s on 1 vCPU (Intel Xeon).", "phonopy, phonon density of states from given force constants (18 atoms): 7 s on 1 vCPU (Intel Xeon).", "phonopy, phonon dispersion from given force constants (18 atoms): 1 s on 1 vCPU (Intel Xeon).", "Together these used 29 vCPU-hours."]}}